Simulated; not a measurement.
{"formula": "Ca3Rh2In3", "space_group": "P-62m", "property": "plasma frequency and Fermi velocity", "method": {"name": "r²SCAN", "program": "The DFT code and BoltzTraP2 26.3.1", "known_error": "In our tests on 28 metals, its plasma frequencies missed the measured ones by 13% in the median and were mostly too high, most of all in the magnets Fe and FeSn, at 1.7 and 2.6 times the measured."}, "notes": ["BoltzTraP2 interpolated the bands from 592 irreducible k-points. The sums over the Fermi surface are at 300 K, without spin–orbit coupling. The plasma frequency is Drude's, unscreened. All electrons are taken to have one mean free path λ, which isn't calculated. Correlations that make electrons heavier are left out."], "structure": {"cell": {"a": 7.18, "c": 4.362}, "sites": [["Ca", "3f", 0.4048, 0, 0], ["Rh", "2d", "1/3", "2/3", 0.5], ["In", "3g", 0.7451, 0, 0.5]], "relaxed_in": "r²SCAN", "starting_structure": "a calculated one from the Alexandria database"}, "values": {"plasma_frequency_eV": 5.12, "rms_fermi_velocity_1e5_m_per_s": 6.37, "resistivity_times_mean_free_path_1e-16_ohm_m2": 12.8, "lowest_plasma_frequency_eV": 4.64, "highest_plasma_frequency_eV": 5.35, "resistivity_times_mean_free_path_along_best_axis_1e-16_ohm_m2": 12.0, "resistivity_times_mean_free_path_along_worst_axis_1e-16_ohm_m2": 14.9}, "ground_state": {"method": "r²SCAN", "program": "dft", "energy_above_hull_meV_per_atom": 108, "magnetic_order": "none"}, "notes_on_the_results": {"notes": ["The plasma frequency is 5.35 eV in the ab plane and 4.64 along c, with a root mean square of 5.12. On their own k-mesh, these sums have 0.60 states per eV and atom at the Fermi level.", "The resistivity times λ is 12.0 × 10⁻¹⁶ Ω m² in the ab plane and 14.9 along c, with a harmonic mean of 12.8."]}, "run_times": {"this_property": ["r²SCAN single point with band energies, 2 runs (8 atoms, 324 k-points): 35 s (bands at 48 k-points) and 94 s (bands at 96 k-points) on 4 vCPUs (Intel Xeon).", "r²SCAN single point with band energies, 5 runs (8 atoms, 324 k-points): from 13 s to 30 s (both of those: bands at 320 k-points) on 16 vCPUs (Intel Xeon), summing to 1.8 min.", "BoltzTraP2, band interpolation and Boltzmann transport, 4 runs (8 atoms): from 7 s (6 bands, 48 irreducible k-points) to 12 s (7 bands, 592 irreducible k-points) on 4 vCPUs (AMD EPYC), summing to 36 s.", "Together these used 39 vCPU-minutes."]}}